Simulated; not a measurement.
{"formula": "SrYF5", "space_group": "C2/c", "property": "point defect", "of": {"defect": "F vacancy", "site": ["F", "8f", 0.2354, 0.4617, 0.6028]}, "method": {"name": "DD-RSH-CAM supercell at one k-point, with the atoms held where r²SCAN left them after a search in PBEsol, and corrected for its size", "program": "VASP 6.6.1, with our DFT code for the band gap and the permittivities, and pydefect 0.10.1 for the correction", "known_error": "Seven anion vacancies' levels were 0.2 eV from measured ones on average."}, "notes": ["Each charge's spin was chosen at a k-point that splits degenerate levels, and in PBEsol unless another came close there, so a higher one may be the true one.", "The remaining notes are on the crystal's structure and ground state.", "The gap of a halide in r²SCAN is typically 25 to 35% too narrow, by our tests."], "caution": "Some of these results are doubtful; see the notes after them.", "values": {"host_band_gap_eV": 13.18, "stable_charges": [1, 0, -1], "further_charges_may_be_stable": true, "transition_levels": [{"charges": "+1/0", "above_valence_band_eV": 10.38, "below_conduction_band_eV": 2.8}, {"charges": "0/-1", "above_valence_band_eV": 11.07, "below_conduction_band_eV": 2.11}]}, "structure": {"cell": {"a": 4.289, "b": 15.66, "c": 5.673, "beta": 93.2}, "sites": [["Sr", "4e", 0, 0.1766, 0.25], ["Y", "4e", 0, 0.4239, 0.25], ["F", "4e", 0, 0.8757, 0.25], ["F", "8f", 0.0081, 0.3106, 0.0007], ["F", "8f", 0.2354, 0.4617, 0.6028]], "relaxed_in": "r²SCAN", "starting_structure": "a calculated one, made by putting other elements into a structure from the Materials Project or the Crystallography Open Database and relaxing it with the learned potential PET-OMat"}, "ground_state": {"method": "r²SCAN", "program": "our DFT code", "energy_above_hull_meV_per_atom": 16, "magnetic_order": "none"}, "notes_on_the_results": {"notes": ["Charges from +1 to −3 were calculated, in a supercell of 56 atoms whose images lie 9.8 Å apart. There, at one mean-value k-point, away from Γ, VASP relaxed 14 defect structures with PBEsol, and then, with r²SCAN, the best at each charge that the defect held. A relaxation stops, often at its first step in the second functional, once it is predicted to gain under 4 meV more in the first or 8 meV in the second, and that gain is counted. One that runs out of steps may have up to 50 meV left. The size correction (after Kumagai and Oba) uses a static permittivity of 8 to 32 by axis. Of three sites it is on the one that is lowest at a charge of +1, by 0.22 and 0.27 eV in PBEsol. Its other charges were started only there, and on another site its levels may differ.", "VASP then ran DD-RSH-CAM on five of the defect's structures and on the perfect cell, with the atoms held. Those are the states that were stable in r²SCAN or might become so, and the hybrid hasn't tested any other charge. The valence-band top is the perfect cell's highest level, moved by r²SCAN's step from its k-point to the true top, and the gap of 13.2 eV is DD-RSH-CAM's by our DFT code. DD-RSH-CAM's share of exact exchange falls from 100% at short range to 42% at long range, which is the inverse of the crystal's electronic permittivity, and is half way between at 0.3 Å.", "The study in r²SCAN has these doubts. A charge more negative than −1 would be unusual for this defect, and isn't counted. Whether a charge more negative than −1 is stable isn't known, since that turns on an energy that this method can't give. The hybrid ran only on its structures, so a level beside a charge of −2 isn't settled here either.", "As the Fermi level rises through the gap, the defect's charge seems to go from +1 to 0, then −1, then −2, then −3. (+1/0) lies 10.38 eV above the valence-band top and 2.80 eV below the conduction-band bottom. (0/−1) lies 11.07 eV above the valence-band top and 2.11 eV below the conduction-band bottom. (−1/−2) isn't settled, and came out 12.13 eV above the valence-band top and 1.05 eV below the conduction-band bottom. (−2/−3) isn't settled, and came out 12.32 eV above the valence-band top and 0.86 eV below the conduction-band bottom.", "Counting from the valence-band top, the study from r²SCAN's energies, in HSE06's gap of 9.5 eV, has (+1/0) at 7.40 eV; (0/−1) at 8.28 eV; (−1/−2) at 9.15 eV; (−2/−3) at 9.34 eV. That puts (+1/0) 2.08 eV, (0/−1) 1.21 eV, (−1/−2) 0.33 eV and (−2/−3) 0.14 eV below HSE06's conduction-band bottom. Not all of that study's levels are settled.", "At a charge of +1, its 2 nearest Y (at first 2.24 to 2.27 Å away) move about 0.15 Å outwards, its nearest Sr (at first 2.56 Å away) moves about 0.1 Å outwards, and its 4 nearest F (at first 2.57 to 2.71 Å away) move by 0.2 to 0.5 Å inwards. At a charge of 0, with one unpaired electron and 81% of the atoms' spin on two Y, its 2 nearest Y (at first 2.24 to 2.27 Å away) move about 0.05 Å inwards, its nearest Sr (at first 2.56 Å away) moves by under 0.05 Å on average, and its 4 nearest F (at first 2.57 to 2.71 Å away) move by up to 0.2 Å inwards. At a charge of −1, its 2 nearest Y (at first 2.24 to 2.27 Å away) move about 0.1 Å inwards, its nearest Sr (at first 2.56 Å away) moves about 0.05 Å inwards, and its 4 nearest F (at first 2.57 to 2.71 Å away) move about 0.1 Å outwards. At a charge of −2, with one unpaired electron and 71% of the atoms' spin on two Y, its 2 nearest Y (at first 2.24 to 2.27 Å away) move about 0.15 Å inwards, its nearest Sr (at first 2.56 Å away) moves about 0.05 Å inwards, and its 4 nearest F (at first 2.57 to 2.71 Å away) move by 0.1 to 0.4 Å outwards. At a charge of −3, with two unpaired electrons and 73% of the atoms' spin on three Y, its 2 nearest Y (at first 2.24 to 2.27 Å away) move by 0.1 to 0.4 Å inwards, its nearest Sr (at first 2.56 Å away) moves about 0.1 Å inwards, and its 4 nearest F (at first 2.57 to 2.71 Å away) move by 0.1 to 0.4 Å outwards.", "At a charge of −2 or −3 the defect has more electrons than its kind usually holds. The extra electrons may be trapped on the host's atoms beside it, and no run shows whether they would be lower if trapped far away.", "In r²SCAN another spin lay about as low at a charge of −3. The hybrid wasn't run with that spin, so such a charge may be more stable than it seems here.", "In the study in r²SCAN, the last electron at a charge of −1 is bound hardly more deeply, if at all, than one that traps itself in the perfect crystal, which gains 1.15 eV with its self-interaction avoided. So it may belong or pass to the host, and that charge may not be stable. In our tests on seven alkali halides, DD-RSH-CAM's gap was within 0.45 eV of the measured one in five, and 0.8 and 1.3 eV too wide in the two fluorides. So this gap may be too wide, and levels may lie nearer one edge or both than is given."]}, "run_times": {"this_property": ["Our DFT code, r²SCAN DFPT permittivity and Born charges with their ground state (14 atoms, 48 k-points, further k-points of its own for the field's response): 10 s on 16 vCPUs (AMD EPYC).", "Our DFT code, RPA@r²SCAN dielectric matrix at one q-point with its ground state (14 atoms, 6 k-points, 793 empty bands, 150 eV screening cutoff): 17 s on 16 vCPUs (AMD EPYC).", "Our DFT code, DD-RSH-CAM single point (14 atoms, 36 k-points): 30 s on 16 vCPUs (AMD EPYC).", "Our DFT code, DD-RSH-CAM's screened stand-in single point with band energies (14 atoms, 36 k-points, bands at 3 k-points): 50 s on 16 vCPUs (AMD EPYC).", "Our DFT code, r²SCAN single point (14 atoms, 48 k-points): 7 s on 4 vCPUs (AMD EPYC).", "Our DFT code, HSE06 single point with band energies (14 atoms, 36 k-points, bands at 3 k-points): 39 s on 16 vCPUs (AMD EPYC).", "Our DFT code, r²SCAN single point with band energies (14 atoms, 108 k-points, bands at 4 k-points): 11 s on 4 vCPUs (AMD EPYC).", "Our DFT code, r²SCAN DFPT Γ-point phonons, permittivity and Born charges with their ground state (14 atoms, 48 k-points, further k-points of its own for the field's response): 29 s on 16 vCPUs (AMD EPYC).", "pydefect, finite-size charge corrections, 20 runs: 2 to 3 s each on 4 vCPUs, summing to 48 s.", "Its runs, timed or not, include those on the perfect crystal, and the semilocal search for the defect's structures."]}}